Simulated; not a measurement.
{"film": "amorphous In–Zn oxide (In:Zn = 1:1)", "defect": "one added H", "method": "Plane-wave PAW DFT in VASP 6.6.1, with the potentials In_d, Ga_d_GW, Zn, O and H, at 450 eV, in a periodic amorphous cell of about 72 metal atoms, made self-consistent at the one k-point (¼, ¼, ¼). Each run begins with a rough one in PBEsol, which in a charged cell gives a BRMIX warning, as it starts from neutral atoms. Every run is a single point at a structure that r²SCAN relaxed in our DFT code, in a cell that a learned potential had quenched. A defect's structure is a minimum from a search about one site. It needn't be the lowest there, nor its charge the stable one. The cell has one defect for about 100 O, and a uniform background cancels any charge. Its O are matched to the perfect film's by the least movement, which also names any vacant site, and a distance from the defect is from the nearest of that site and its H. r²SCAN and LAK are meta-GGAs, and HSE06 is a screened hybrid. A shift is a core electron's binding energy, as XPS sees it, less its element's mean in the perfect cell. An initial-state shift has no hole, and is that of the depth of r²SCAN's 1s level, for the metals too. A shift with the hole comes from the cost in total energy of taking an electron from one atom's O 1s, In 3d, Ga 2p or Zn 2p shell and out of the cell, while the valence electrons relax, without spin, and the atoms and the other core electrons are held. That cost less the 1s level's depth is set against its mean over eight O, or two atoms of that metal, drawn at random from the perfect cell, and the difference is added to the initial-state shift. A defect's cell is aligned with the perfect one on the levels of the half of the atoms that lie furthest from the defect. The atoms described are any hydroxyl's O, the nearest metal to any H on metal and, where electrons are trapped, the nearby metal or pair of metals whose spheres gain most s electrons in r²SCAN. Beside an H, those must also match the metals that hold the electrons in our DFT code. If that leaves no O or no metal, the most changed one is added, which is that within 4 Å whose 1s level the defect moves most, up or down. In, Ga and Zn count as bonded to O within 2.65, 2.35 and 2.5 Å, and to H within 2.45, 2.2 and 2.25, and H to O within 1.3.", "film's_making": "The film is modelled by 7 cubic, periodic and stoichiometric cells of 162 atoms, with no surface and no hydrogen of their own. A learned potential cooled each from a melt, at 10 K/ps from 1,900 to 700 K, at no pressure. 5 more of this film's cells were dropped for beginning to crystallise. r²SCAN relaxed the cells to zero pressure, though a cube keeps a shear stress of about 1 GPa, and aged them: it put a vacancy (neutral, and +2) or a proton at each O, or a hydride beside each metal atom, relaxed, undid that and relaxed again, and kept any form that was over 0.04 eV lower with no O–O or metal–metal bond. A wider search can still find lower ones. A sputtered or ALD film isn't made so, and its structure may differ.", "known_errors": "An initial-state shift can have the wrong sign beside a defect: in our first 450 or so defects, r²SCAN's hole added 0.4 to 1.0 eV at a hydroxyl, and took 0.3 to 1.0 eV from a metal with trapped electrons, 0.2 ± 0.1 from a hydride's metal and 0.1 ± 0.2 from an O beside a vacancy. Beside a charged defect that was alone, with no free carriers, the shifts would be roughly 0.2 eV higher for each positive charge and lower for each negative one, which can be 100% of them, and that isn't added. The few drawn atoms leave the zero of the shifts with a hole unsure by about 0.04 eV, or 8% of a shift of 0.5 eV. In five defects' cells, a cutoff of 600 eV or four k-points moved r²SCAN's shifts by at most 0.01 eV, or 2% of their mean size. Between gases, such shifts were within about 5% of those of PySCF with all electrons, though each metal had only two or three gases. No larger cell was tried, and no second code has repeated a film.", "lab_check": "Against hydroxyls' measured O 1s shifts in eight crystalline hydroxides and oxyhydroxides, r²SCAN's were 14% (0.16 eV) off on average, mostly too small, which passes our bar of 25%. LAK's and HSE06's were 12% off. In amorphous InGaZnO₄, ZnGa₂O₄ and ZnAl₂O₄, seven separations of O 1s from a metal's line, less the same in that metal's own oxide, were 92% (0.23 eV) off in r²SCAN, which misses that bar, though the sources themselves scatter by 0.1 to 0.3 eV. The shifts of metal–metal bonds in GaSe and InSe had the right sign and were 33% too small, but are too few for a test. No shift at a vacancy or a hydride was checked.", "series": "XPS shifts: added H atoms in amorphous In–Zn oxide (In:Zn = 1:1)", "cell": {"name": "cell 1, site 97", "atoms_with_no_defect": "In36 Zn36 O90", "side_Å": 12.82, "film's_density_g/cm³": 6.32}, "charge": "−1", "hydrogen_is": "a hydroxyl", "atoms_within_4_Å_of_the_defect_or_described_below,_by_their_numbers_in_this_cell,_xyz_in_Å": "H 162: 0.00 0.00 0.00; O 73: -0.54 0.58 -0.61; O 81: 0.71 -1.20 0.78; Zn 56: -1.31 -1.76 1.00; O 141: -1.54 0.04 1.94; Zn 48: -1.32 -0.64 -2.01; In 9: 2.14 -0.81 -1.03; In 21: 0.58 0.13 2.52; In 16: 0.43 2.40 -1.21; O 134: 0.57 -1.46 -2.30; In 28: -2.38 1.46 0.30; O 146: 2.11 1.24 -1.42; O 97: 0.48 2.11 1.92; O 116: -2.74 0.80 -1.87; Zn 50: 0.53 -3.27 -1.27; O 159: -1.44 3.24 -0.53; O 112: 3.70 -0.65 0.46; In 0: 2.69 -2.28 1.46; O 88: 2.40 -2.98 -0.57; O 72: 2.50 -0.76 2.94; In 4: -3.88 -2.05 0.14", "about_this_form": ["In r²SCAN this form's highest filled level lies over the conduction edge or within 0.3 eV of it, so in a larger cell the band may take its electrons.", "Its H is bonded as at charge +1, and metals nearby trap the two further electrons. Except in Ga-rich films with no In, such forms nearly always lie over their site's form at +1 in HSE06, even with the Fermi level at the conduction edge.", "The film doesn't go back once this defect is undone, so its changes include a lasting rearrangement."], "atoms": [{"line": "O 1s of atom 73", "is": "a hydroxyl's O", "neighbours_(and_how_many_O_each_metal_has)": "Zn at 2.01 Å (4 O), In at 2.15 Å (5 O), In at 2.23 Å (7 O); H at 0.997 Å", "from_the_defect_Å": 1.0, "in_the_perfect_film": "Zn at 1.91 Å (4 O), Zn at 2.01 Å (4 O), In at 2.15 Å (5 O), Zn at 2.34 Å (4 O)", "moved_from_there_Å": 3.13, "initial-state_shift_in_r²SCAN_eV": 0.64, "of_which_the_change_from_the_perfect_film_eV": 0.56, "shift_with_the_hole_eV": {"r²SCAN": 1.23, "LAK": 1.34, "HSE06": 1.24}}, {"line": "In 3d of atom 4", "is": "a metal with a share of the trapped electrons", "neighbours": "O at 2.06, 2.23, 2.24 and 2.26 Å; nearest metal Zn at 2.73 Å", "from_the_defect_Å": 4.39, "in_the_perfect_film": "O at 2.02, 2.15, 2.17, 2.17 and 2.18 Å; nearest metal Zn at 2.97 Å", "moved_from_there_Å": 0.31, "s_electrons_gained_in_r²SCAN": 0.1, "initial-state_shift_in_r²SCAN_eV": -0.01, "of_which_the_change_from_the_perfect_film_eV": 0.13, "shift_with_the_hole_eV": {"r²SCAN": -0.49, "LAK": -0.55, "HSE06": -0.57}}, {"line": "Zn 2p of atom 56", "is": "a metal with a share of the trapped electrons", "neighbours": "O at 1.97, 2.03 and 2.11 Å; nearest metal In at 2.73 Å", "from_the_defect_Å": 2.41, "in_the_perfect_film": "O at 1.91, 1.95, 1.98 and 2.03 Å; nearest metal In at 2.96 Å", "moved_from_there_Å": 0.24, "s_electrons_gained_in_r²SCAN": 0.05, "initial-state_shift_in_r²SCAN_eV": 0.62, "of_which_the_change_from_the_perfect_film_eV": 0.78, "shift_with_the_hole_eV": {"r²SCAN": -0.12, "LAK": -0.18, "HSE06": -0.17}}], "other_atoms_within_4_Å": {"columns": "the atom (and its neighbours), its distance from the defect in Å, its initial-state shift in r²SCAN, and the change in that from the perfect film, in eV", "rows": ["O 81 (In3Zn) 1.60 -0.07 -0.04", "O 141 (In2Zn2) 2.48 -0.40 -0.34", "Zn 48 (4 O) 2.49 0.41 0.66", "In 9 (6 O) 2.51 -0.22 0.15", "In 21 (5 O) 2.59 -0.12 -0.14", "In 16 (5 O) 2.72 0.01 -0.28", "O 134 (InZn3) 2.78 0.20 -0.13", "In 28 (7 O, was 6 O) 2.81 -0.08 -0.22", "O 146 (In3) 2.83 -0.39 -0.20", "O 97 (In2Zn) 2.89 -0.18 -0.14", "O 116 (In3Zn) 3.42 -0.38 -0.97", "Zn 50 (4 O) 3.55 0.18 0.00", "O 159 (In3Zn) 3.59 -0.15 -0.13", "O 112 (In3Zn) 3.78 -0.09 -0.01", "In 0 (6 O) 3.81 -0.18 0.03", "O 88 (In3Zn) 3.87 -0.18 -0.07", "O 72 (In3Zn) 3.94 -0.37 -0.01"]}, "initial-state_shifts_in_r²SCAN_of_the_cell's_89_O_other_than_a_hydroxyl's": {"mean_change_from_the_perfect_film_of_the_10_within_4_Å_eV": -0.2, "greatest_eV": {"here": 0.68, "at_the_same_sites_in_the_perfect_film": 0.59}, "number_over_+0.8_eV": {"here": 0, "at_the_same_sites_in_the_perfect_film": 0}}, "rough_addition_to_the_shifts_beside_the_defect_if_it_were_alone,_with_no_background_or_free_carriers,_as_a_point_charge_in_the_film's_calculated_static_permittivity_eV": -0.18, "mean_seconds_for_one_hole_on_16_vCPUs,_with_the_last_two_starting_from_r²SCAN's_orbitals": {"the start in PBEsol": 192, "r²SCAN": 553, "LAK": 463, "HSE06": 2194}, "run_times": ["r²SCAN ground state, with core levels and field gradients, in VASP, 2 runs (162 to 163 atoms): 546 to 874 s each on 16 vCPUs (AMD EPYC, Intel Xeon).", "single points with a core hole in r²SCAN, then LAK, then HSE06, in VASP, 3 runs (163 atoms): 2,982 to 4,068 s each on 16 vCPUs (AMD EPYC, Intel Xeon).", "LAK ground state, with core levels and field gradients, in VASP (163 atoms): 474 s on 16 vCPUs (AMD EPYC).", "HSE06 ground state, with core levels and field gradients, in VASP (163 atoms): 3,808 s on 16 vCPUs (AMD EPYC)."]}